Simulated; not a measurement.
{"series": "Guests put into the same voids of amorphous TaB₂, in which only the guest changes", "guest": "B", "host": "amorphous TaB₂", "what": "One extra B atom, put in turn into each cell's roomiest void and the roomiest that lies 4.5 Å or more from that, and the lowest way that was found out of the place in which it comes to rest. That can be the site of a host atom, which it has pushed away. These are single hops, often uphill or with neighbours moving too, and not a path across the film.", "method": "Plane-wave PAW DFT in our DFT code, in neutral cells at the host's own lattice, with a Gaussian smearing of 0.1 eV and no vibrational terms. r²SCAN relaxed the atoms to about 0.025 eV/Å, and ran climbing-image elastic bands to 0.06, at the one k-point (¼, ¼, ¼) and without the program's default test that a top has only one unstable direction. Its energies are single points with a search for lower electronic states, on a shifted 2×2×2 mesh, with a smooth cutoff centred on 510 eV, and are extrapolated to no smearing. PBEsol and RPBE have the same structures, scaled to the host's volume in that functional, with no relaxation or search of their own, so a very low barrier can come out negative. They start from r²SCAN's state, or for a foreign guest from V to Ni afresh, with a moment on it.", "search": "The learned potential PET-MAD-S 1.6 let the guest fall, up to six times, to any lower state that it found within 2 Å or behind a barrier under 0.3 eV. It then pulled it in up to 16 directions until it rested in a well 2 Å or more away, and relaxed up to six of those paths. r²SCAN ran up to four of the lowest. From r²SCAN's start, another learned potential then made bands to up to 32 points around the guest, and r²SCAN ran up to three of the lowest. Where r²SCAN met a lower start, both searches proposed again from there, for up to six rounds in all. r²SCAN's lowest band from the last start that moves the guest 1.8 Å or more is given, with any that ends in a well preferred.", "definitions": "The solution energy is the cell's with the guest, less the host's and that of an atom of the guest's element. Where the host relaxed to a lower state once the guest was taken out, that state is the reference (host_settled_by_eV). The barrier is the path's top over its start, and the top over the element is the sum of those two. Any settling of the glass along the path counts in its top and end. An element's reference is its crystal, relaxed in each functional: α-rhombohedral B. A rate is (kT/h) exp(−barrier/kT), with that prefactor assumed, for a guest that is already at the start. It ignores the hop back, and so is no rate of diffusion. Neighbours lie within 0.45 Å of the sum of the two covalent radii. Charges and volumes are Bader's, and are null where the program warned of unstable basins at or beside the guest, and for Be, whose charges proved erratic. Moments are Hirshfeld's, and in a host that is otherwise no magnet a small one on the cell alone may be an artefact. atoms_near lists those within 3.6 Å of the guest, by their x, y and z from it in Å. band is at the one k-point, and gives each image's distance of the guest from its start in Å, and its energy in eV. Of the other bands, an unfinished one was usually stopped as too high, so its top is no saddle, and one to no well ends under 0.05 eV below its top. band's_warnings are the program's own codes. estimated_change_at_a_relaxed_volume_eV comes from the pressures and the bulk modulus, and isn't included in any value.", "lab_check": "This missed its check. It rests on three loose measurements of Cu's activation energy, with a mark of 25% on average. The last probably includes the energy of solution, and our mean top over the element is 58% under it. We found no value that we could use for amorphous Ta–N, Ta–Si–N, Ti–Si–N, W–N or a carbide. In 32 scored cases in metallic glasses the same barrier was on average 53% off, and too low in all. So these single hops' barriers and rates shouldn't be taken for those of long-range diffusion. No solution energy was checked.", "known_errors": "Sites differ, so in nitrides and carbides a case's mean solution energy has a standard error of about 0.24 eV (34% of its typical size), and its mean barrier one of 0.23 eV (18%). In other hosts those are 0.16 eV (26%) and 0.18 eV (16%). A missed path leaves a barrier too high, and a missed site leaves a solution energy too high and usually its barrier too low. A settling of the glass that no run exposed counts as binding, and leaves a solution energy too low. The later rounds of the search lowered the first round's top by over 0.1 eV in 161 of 791 voids. In 5% of hops the motion across the top is chiefly the host's, so the barrier of the guest's own step may differ. In 15 cases, a search twice as hard from another seed moved 90 solution energies by a mean of 0.24 eV (31% of their mean size): 22 down and 14 up by over 0.1 eV, and at worst by 2.0. It moved 88 barriers by a mean of 0.29 eV (22% of their mean size): 22 down and 24 up by over 0.1 eV, and at worst by 2.5. It moved those 15 cases' mean barriers by a mean of 0.16 eV (12% of their mean size). Going from the one k-point to the mesh moved 1309 barriers of voids and vacancies by a mean of 0.05 eV (5% of their mean size), and a 3×3×3 mesh then moved 16 voids' barriers by a mean of 0.02 eV (1% of their mean size). VASP's r²SCAN, on the same structures, differed from 23 barriers by a mean of 0.005 eV (0.5% of their mean size). The test of a top's order left 13 voids' barriers unchanged, 12 of them in metallic glasses. Three more, in trial cells of nitrides, gave no comparison, as the repeat found a lower start. No larger cell was tried.", "the_host": {"cells": "3 periodic cells with no surface, chosen from four or five for a low energy and no strong Bragg peak, though so small a cell can be partly ordered or demixed. Learned potentials quenched them from the melt (NEP89, under 1 GPa, at about 40 K/ps). The learned PET-MAD-S 1.6 annealed each briefly and kept whichever of 520 or more local disturbances, swaps of unlike atoms among them, lowered it, and r²SCAN relaxed it to about zero stress. Such a glass can still settle further, and a deposited film can be more porous, less pure or crystalline.", "atoms_in_a_cell": {"B": 80, "Ta": 40}, "in_r²SCAN_without_spin": {"density_g_cm3": 11.28, "one_cell's_rough_bulk_modulus_GPa": 250, "states_at_the_Fermi_level_per_eV_and_atom": 0.24, "mean_Bader_charges_e": {"B": -0.72, "Ta": 1.44}}}, "over_the_voids": {"solution_energy_eV": {"count": 6, "mean": {"r²SCAN": 0.45, "PBEsol": 0.2, "RPBE": 0.38}, "r²SCAN's_range": [0.15, 0.77], "r²SCAN's_standard_error": 0.09, "methods'_agreement_beyond_0.05_eV": {"on_each_member's_sign": {"agree": 4, "disagree": 1, "too_close_to_tell": 1}, "on_each_pair's_order": {"agree": 11, "disagree": 1, "too_close_to_tell": 3}}}, "barrier_eV": {"count": 6, "mean": {"r²SCAN": 0.99, "PBEsol": 0.96, "RPBE": 0.92}, "r²SCAN's_range": [0.72], "r²SCAN's_standard_error": 0.1, "methods'_agreement_beyond_0.05_eV": {"on_each_member's_sign": {"agree": 6, "disagree": 0}, "on_each_pair's_order": {"agree": 12, "disagree": 0, "too_close_to_tell": 3}}}, "top_over_the_element_eV": {"count": 6, "mean": {"r²SCAN": 1.45, "PBEsol": 1.16, "RPBE": 1.3}, "r²SCAN's_range": [0.91, 1.87], "r²SCAN's_standard_error": 0.14, "methods'_agreement_beyond_0.05_eV": {"on_each_member's_sign": {"agree": 6, "disagree": 0}, "on_each_pair's_order": {"agree": 13, "disagree": 0, "too_close_to_tell": 2}}}}, "voids": [{"cell": 1, "solution_energy_eV": {"r²SCAN": 0.55, "PBEsol": 0.29, "RPBE": 0.5}, "barrier_eV": {"r²SCAN": 1.06, "PBEsol": 0.99, "RPBE": 0.97}, "top_over_the_element_eV": {"r²SCAN": 1.61, "PBEsol": 1.28, "RPBE": 1.47}, "end_over_start_eV": {"r²SCAN": 0.58, "PBEsol": 0.65, "RPBE": 0.56}, "log10_of_the_hop's_rate_per_s": {"100 °C": {"r²SCAN": -1.4, "PBEsol": -0.5, "RPBE": -0.2, "spread": 1.2}, "400 °C": {"r²SCAN": 5.2, "PBEsol": 5.7, "RPBE": 5.9, "spread": 0.7}}, "in_r²SCAN": {"start's_distance_from_the_void_Å": 1.8, "at_the_start": {"neighbours": {"B": {"count": 4, "shortest_Å": 1.77, "mean_Å": 1.82}, "Ta": {"count": 4, "shortest_Å": 2.33, "mean_Å": 2.48}}, "charge_e": -0.41, "volume_Å³": 8.1, "moment_μB": 0.0, "atoms_near": "B -0.41 1.06 1.35; B -1.46 -0.17 -1.02; B 1.65 -0.68 -0.26; B -1.34 1.35 -0.05; Ta -0.09 -2.19 -0.80; Ta 1.42 -0.21 1.94; Ta -1.86 -0.92 1.31; B 2.33 0.89 -0.29; Ta 1.43 0.16 -2.31; B 1.91 2.01 0.95; B 0.16 -2.25 1.87; B -0.80 2.74 0.79; B -2.90 0.69 -0.40; B -0.72 0.40 2.95; B 2.16 -2.04 -1.26; B 0.84 3.31 0.65; B 0.39 2.35 -2.56; B -0.52 -1.32 3.20; Ta -2.08 1.71 -2.34"}, "host_atoms_displaced_over_1_Å_at_the_start": {}, "rise_in_the_cell's_pressure_on_insertion_GPa": 0.63, "estimated_change_at_a_relaxed_volume_eV": {"solution_energy": 0.0, "barrier": 0.0}, "at_the_top": {"neighbours": {"B": {"count": 2, "shortest_Å": 1.65, "mean_Å": 1.71}, "Ta": {"count": 5, "shortest_Å": 2.29, "mean_Å": 2.64}}, "charge_e": -0.45, "volume_Å³": 9.2, "moment_μB": 0.0}, "moving_most_across_the_top": "the guest", "at_the_end": {"neighbours": {"B": {"count": 2, "shortest_Å": 1.65, "mean_Å": 1.7}, "Ta": {"count": 4, "shortest_Å": 2.24, "mean_Å": 2.3}}, "charge_e": -0.75, "volume_Å³": 9.2, "moment_μB": 0.0}, "jump_Å": 2.18, "neighbours_left_behind": 5, "other_atoms_that_moved_over_1_Å": [], "band": [[0.0, 0.0], [0.0, 0.06], [0.4, 0.66], [0.8, 1.08], [1.3, 0.8], [1.7, 0.35], [1.9, 0.16], [1.9, 0.42], [2.0, 0.4], [2.0, 0.54], [2.2, 0.58]], "band's_warnings": ["neb_end_point"], "other_bands'_tops_eV": ["1.18", "1.21", "1.21", "1.21 (unfinished)", "1.31 (unfinished)"], "moved_with_spin": false, "rise_in_the_cell's_pressure_from_start_to_top_GPa": 0.01}}, {"cell": 1, "solution_energy_eV": {"r²SCAN": 0.32, "PBEsol": 0.25, "RPBE": 0.31}, "end_over_start_eV": {"PBEsol": 0.54, "RPBE": 0.57}, "log10_of_the_hop's_rate_per_s": {"100 °C": {"r²SCAN": -6.1, "PBEsol": -4.3, "RPBE": -4.4, "spread": 1.8}, "400 °C": {"r²SCAN": 2.6, "PBEsol": 3.6, "RPBE": 3.6, "spread": 1.0}}, "in_r²SCAN": {"start's_distance_from_the_void_Å": 1.8, "at_the_start": {"neighbours": {"B": {"count": 3, "shortest_Å": 1.6, "mean_Å": 1.72}, "Ta": {"count": 4, "shortest_Å": 2.27, "mean_Å": 2.46}}, "charge_e": -0.44, "volume_Å³": 8.6, "moment_μB": 0.0}, "host_atoms_displaced_over_1_Å_at_the_start": {"B": 1}, "rise_in_the_cell's_pressure_on_insertion_GPa": 1.31, "estimated_change_at_a_relaxed_volume_eV": {"solution_energy": -0.02, "barrier": -0.01}, "at_the_top": {"neighbours": {"B": {"count": 3, "shortest_Å": 1.7, "mean_Å": 1.76}, "Ta": {"count": 5, "shortest_Å": 2.27, "mean_Å": 2.68}}, "charge_e": -0.19, "volume_Å³": 8.1, "moment_μB": 0.0, "atoms_near": "B -1.60 -0.15 0.55; B -1.25 -0.30 -1.15; B 0.31 -0.79 -1.64; Ta 2.01 0.87 0.62; B 0.05 2.29 -0.08; B 1.32 -1.18 1.76; Ta -0.60 -2.38 1.07; B 2.08 -0.14 -1.74; Ta 0.43 1.48 -2.25; Ta -0.30 0.33 2.74; B -2.18 1.05 1.49; Ta -2.15 1.86 -0.76; Ta 1.84 -2.32 -0.87; B -2.43 -0.77 1.90; B 1.53 2.91 -0.68; B -2.81 -1.13 -1.55; B 3.41 -0.32 -0.61; B -0.99 3.33 0.68"}, "moving_most_across_the_top": "the guest", "at_the_end": {"neighbours": {"B": {"count": 4, "shortest_Å": 1.75, "mean_Å": 1.86}, "Ta": {"count": 4, "shortest_Å": 2.27, "mean_Å": 2.44}}, "charge_e": -0.44, "volume_Å³": 8.2, "moment_μB": 0.0}, "jump_Å": 2.54, "neighbours_left_behind": 5, "other_atoms_that_moved_over_1_Å": [], "band": [[0.0, 0.0], [0.5, 0.21], [0.9, 0.17], [1.1, 0.4], [1.4, 0.8], [1.7, 0.7], [1.8], [2.0, 1.29], [2.4, 0.79], [2.5, 0.52]], "other_bands'_tops_eV": ["1.29", "1.30", "1.30", "1.30", "1.76 (unfinished)", "1.88 (unfinished)"], "moved_with_spin": false, "rise_in_the_cell's_pressure_from_start_to_top_GPa": 0.16}}, {"cell": 2, "solution_energy_eV": {"r²SCAN": 0.77, "PBEsol": 0.44, "RPBE": 0.66}, "barrier_eV": {"r²SCAN": 1.09, "PBEsol": 1.05, "RPBE": 1.02}, "top_over_the_element_eV": {"r²SCAN": 1.87, "PBEsol": 1.49, "RPBE": 1.69}, "end_over_start_eV": {"r²SCAN": -0.56, "PBEsol": -0.44, "RPBE": -0.49}, "log10_of_the_hop's_rate_per_s": {"100 °C": {"r²SCAN": -1.9, "PBEsol": -1.3, "RPBE": -0.9, "spread": 1.0}, "400 °C": {"r²SCAN": 4.9, "PBEsol": 5.3, "RPBE": 5.5, "spread": 0.6}}, "in_r²SCAN": {"start's_distance_from_the_void_Å": 0.5, "at_the_start": {"neighbours": {"B": {"count": 3, "shortest_Å": 1.75, "mean_Å": 1.79}, "Ta": {"count": 4, "shortest_Å": 2.31, "mean_Å": 2.39}}, "charge_e": -0.7, "volume_Å³": 8.6, "moment_μB": 0.0, "atoms_near": "B -1.69 -0.45 -0.02; B 0.94 1.34 -0.69; B -0.95 0.10 1.60; Ta -1.29 1.91 -0.01; Ta -0.52 0.05 -2.28; Ta -0.10 -2.41 0.00; Ta 2.36 -0.66 -0.57; B 1.50 -1.57 1.51; B -0.15 -1.45 2.21; B 2.13 1.49 0.87; B -2.62 0.60 1.31; B 2.36 0.03 1.90; B 0.94 2.88 0.20; B 0.84 -1.95 -2.29; B 1.63 1.26 -2.42; B -1.62 1.67 2.24; Ta 0.65 1.70 2.68; B -0.86 -2.26 -2.28; Ta -2.66 -1.67 1.76"}, "host_atoms_displaced_over_1_Å_at_the_start": {}, "rise_in_the_cell's_pressure_on_insertion_GPa": 0.45, "estimated_change_at_a_relaxed_volume_eV": {"solution_energy": 0.0, "barrier": 0.0}, "at_the_top": {"neighbours": {"B": {"count": 4, "shortest_Å": 1.76, "mean_Å": 1.84}, "Ta": {"count": 4, "shortest_Å": 2.38, "mean_Å": 2.63}}, "charge_e": -0.29, "volume_Å³": 7.8, "moment_μB": 0.0, "atoms_near": "B 0.74 -1.55 0.40; B -1.68 0.20 0.51; B 1.62 0.09 0.80; B 1.25 1.56 -0.34; B -0.99 -1.67 1.13; Ta -0.14 1.78 1.58; B 0.21 1.47 -1.89; Ta 1.61 -0.56 -1.70; B -2.47 -0.28 -1.11; Ta -0.87 -2.37 -1.12; Ta 0.74 -0.85 2.74; Ta -2.08 2.04 -1.15; B 0.18 2.99 -0.99; B -2.38 1.78 1.12; B 1.41 -2.84 -0.65; B -3.36 0.71 0.16; Ta -1.26 0.16 -3.29"}, "moving_most_across_the_top": "the guest", "at_the_end": {"neighbours": {"B": {"count": 4, "shortest_Å": 1.76, "mean_Å": 1.79}, "Ta": {"count": 4, "shortest_Å": 2.39, "mean_Å": 2.52}}, "charge_e": -0.17, "volume_Å³": 7.2, "moment_μB": 0.0}, "jump_Å": 2.5, "neighbours_left_behind": 5, "other_atoms_that_moved_over_1_Å": ["B 1.7"], "band": [[0.0, 0.0], [0.2, 0.11], [0.9, 0.85], [1.4, 1.12], [1.8], [2.0, 0.95], [2.2, 0.33], [2.5, -0.5], [2.5, -0.6]], "band's_warnings": ["neb_end_point"], "other_bands'_tops_eV": ["1.97", "1.28 (unfinished)", "1.39 (unfinished)", "1.42 (unfinished)", "1.57 (unfinished)"], "moved_with_spin": false, "rise_in_the_cell's_pressure_from_start_to_top_GPa": 0.14}}, {"cell": 2, "solution_energy_eV": {"r²SCAN": 0.38, "PBEsol": 0.04, "RPBE": 0.25}, "barrier_eV": {"PBEsol": 0.99, "RPBE": 0.89}, "top_over_the_element_eV": {"r²SCAN": 1.31, "PBEsol": 1.03, "RPBE": 1.15}, "end_over_start_eV": {"r²SCAN": 0.61, "RPBE": 0.62}, "log10_of_the_hop's_rate_per_s": {"100 °C": {"r²SCAN": 0.3, "PBEsol": -0.4, "RPBE": 0.8, "spread": 1.2}, "400 °C": {"r²SCAN": 6.2, "PBEsol": 5.8, "RPBE": 6.4, "spread": 0.6}}, "in_r²SCAN": {"start's_distance_from_the_void_Å": 0.9, "at_the_start": {"neighbours": {"B": {"count": 3, "shortest_Å": 1.72, "mean_Å": 1.74}, "Ta": {"count": 4, "shortest_Å": 2.33, "mean_Å": 2.43}}, "charge_e": -0.49, "volume_Å³": 8.0, "moment_μB": 0.0, "atoms_near": "B -0.41 1.58 -0.54; B -0.56 -1.48 -0.69; B 0.81 -0.68 -1.42; B -0.09 0.77 -2.12; Ta -2.28 0.25 -0.38; Ta 1.78 1.37 -0.73; Ta -0.91 -1.25 1.88; B 1.17 -0.19 2.28; Ta 1.78 -1.80 0.59; B -0.19 0.93 2.45; B 2.57 0.14 1.29; B -0.20 -2.92 0.18; B -0.52 2.51 1.64; B -1.62 2.59 0.19; B 2.49 -1.34 -1.64; B -2.62 -1.97 0.44; B -2.57 -1.83 -1.35; Ta 1.89 2.07 2.17"}, "host_atoms_displaced_over_1_Å_at_the_start": {"B": 1}, "rise_in_the_cell's_pressure_on_insertion_GPa": 0.67, "estimated_change_at_a_relaxed_volume_eV": {"solution_energy": -0.01, "barrier": -0.01}, "at_the_top": {"neighbours": {"B": {"count": 3, "shortest_Å": 1.61, "mean_Å": 1.63}, "Ta": {"count": 4, "shortest_Å": 2.18, "mean_Å": 2.53}}, "charge_e": -0.57, "volume_Å³": 8.3, "moment_μB": 0.0}, "moving_most_across_the_top": "the guest", "at_the_end": {"neighbours": {"B": {"count": 4, "shortest_Å": 1.71, "mean_Å": 1.82}, "Ta": {"count": 5, "shortest_Å": 2.33, "mean_Å": 2.45}}, "charge_e": -0.41, "volume_Å³": 7.5, "moment_μB": 0.0}, "jump_Å": 1.97, "neighbours_left_behind": 3, "other_atoms_that_moved_over_1_Å": ["B 1.6"], "band": [[0.0, 0.0], [0.1, 0.21], [0.1, 0.35], [0.1, 0.35], [0.5, 0.59], [1.1, 0.95], [1.5, 0.82], [1.6, 0.81], [2.0, 0.79]], "other_bands'_tops_eV": ["1.14", "1.25", "1.27 (unfinished)", "1.40 (unfinished)", "1.55 (unfinished)"], "moved_with_spin": false, "rise_in_the_cell's_pressure_from_start_to_top_GPa": 0.34}}, {"cell": 3, "solution_energy_eV": {"r²SCAN": 0.15, "PBEsol": -0.05, "RPBE": 0.07}, "barrier_eV": {"r²SCAN": 0.76, "PBEsol": 0.7, "RPBE": 0.71}, "top_over_the_element_eV": {"r²SCAN": 0.91, "PBEsol": 0.65, "RPBE": 0.78}, "end_over_start_eV": {"r²SCAN": 0.2, "PBEsol": 0.24, "RPBE": 0.22}, "log10_of_the_hop's_rate_per_s": {"100 °C": {"r²SCAN": 2.6, "PBEsol": 3.4, "RPBE": 3.3, "spread": 0.8}, "400 °C": {"r²SCAN": 7.4, "PBEsol": 7.9, "RPBE": 7.8, "spread": 0.5}}, "in_r²SCAN": {"start's_distance_from_the_void_Å": 2.2, "at_the_start": {"neighbours": {"B": {"count": 4, "shortest_Å": 1.7, "mean_Å": 1.72}, "Ta": {"count": 3, "shortest_Å": 2.23, "mean_Å": 2.36}}, "charge_e": -0.48, "volume_Å³": 8.0, "moment_μB": 0.0, "atoms_near": "B -1.53 -0.72 0.18; B 0.62 1.44 0.72; B 0.70 1.14 -1.09; B -0.12 -1.63 0.59; Ta 1.04 -1.29 -1.50; Ta -0.77 0.08 2.25; Ta -1.62 0.50 -1.80; B -0.79 2.31 1.20; B 2.05 0.73 -2.11; B -1.38 -1.89 -1.94; B -0.16 2.41 -1.99; B -0.05 -2.26 2.23; B -2.73 -1.42 -1.01; B 1.12 -1.13 3.00; B 1.68 2.64 1.37; Ta 2.45 0.75 2.34; B -0.68 -0.99 -3.30"}, "host_atoms_displaced_over_1_Å_at_the_start": {}, "rise_in_the_cell's_pressure_on_insertion_GPa": 1.09, "estimated_change_at_a_relaxed_volume_eV": {"solution_energy": -0.02, "barrier": 0.0}, "at_the_top": {"neighbours": {"B": {"count": 3, "shortest_Å": 1.64, "mean_Å": 1.79}, "Ta": {"count": 3, "shortest_Å": 2.2, "mean_Å": 2.34}}, "charge_e": -0.44, "volume_Å³": 8.0, "moment_μB": 0.0}, "moving_most_across_the_top": "the guest", "at_the_end": {"neighbours": {"B": {"count": 3, "shortest_Å": 1.66, "mean_Å": 1.72}, "Ta": {"count": 4, "shortest_Å": 2.2, "mean_Å": 2.3}}, "charge_e": -0.9, "volume_Å³": 8.3, "moment_μB": 0.0}, "jump_Å": 3.31, "neighbours_left_behind": 6, "other_atoms_that_moved_over_1_Å": [], "band": [[0.0, 0.0], [0.4, 0.6], [0.9, 0.48], [1.0, 0.47], [1.5, 0.8], [2.0, 0.38], [2.3, 0.49], [2.7, 0.37], [2.9, 0.56], [3.1, 0.45], [3.3, 0.24]], "other_bands'_tops_eV": ["0.80", "0.80", "0.78 (to no well)", "0.78 (to no well)", "0.98 (unfinished)"], "moved_with_spin": false, "rise_in_the_cell's_pressure_from_start_to_top_GPa": 0.0}}, {"cell": 3, "solution_energy_eV": {"r²SCAN": 0.55, "PBEsol": 0.26, "RPBE": 0.47}, "barrier_eV": {"r²SCAN": 0.72, "PBEsol": 0.73, "RPBE": 0.62}, "top_over_the_element_eV": {"r²SCAN": 1.27, "PBEsol": 1.0, "RPBE": 1.09}, "end_over_start_eV": {"r²SCAN": -0.04, "PBEsol": 0.07, "RPBE": -0.05}, "log10_of_the_hop's_rate_per_s": {"100 °C": {"r²SCAN": 3.1, "PBEsol": 3.0, "RPBE": 4.5, "spread": 1.5}, "400 °C": {"r²SCAN": 7.7, "PBEsol": 7.7, "RPBE": 8.5, "spread": 0.8}}, "in_r²SCAN": {"start's_distance_from_the_void_Å": 2.8, "at_the_start": {"neighbours": {"B": {"count": 4, "shortest_Å": 1.72, "mean_Å": 1.82}, "Ta": {"count": 4, "shortest_Å": 2.2, "mean_Å": 2.4}}, "charge_e": -0.58, "volume_Å³": 7.9, "moment_μB": 0.0}, "host_atoms_displaced_over_1_Å_at_the_start": {}, "rise_in_the_cell's_pressure_on_insertion_GPa": 0.94, "estimated_change_at_a_relaxed_volume_eV": {"solution_energy": -0.01, "barrier": -0.01}, "at_the_top": {"neighbours": {"B": {"count": 4, "shortest_Å": 1.65, "mean_Å": 1.77}, "Ta": {"count": 4, "shortest_Å": 2.23, "mean_Å": 2.57}}, "charge_e": -0.63, "volume_Å³": 8.0, "moment_μB": 0.0}, "moving_most_across_the_top": "the guest", "at_the_end": {"neighbours": {"B": {"count": 3, "shortest_Å": 1.68, "mean_Å": 1.76}, "Ta": {"count": 4, "shortest_Å": 2.24, "mean_Å": 2.33}}, "charge_e": -0.48, "volume_Å³": 7.6, "moment_μB": 0.0}, "jump_Å": 3.71, "neighbours_left_behind": 8, "other_atoms_that_moved_over_1_Å": [], "band": [[0.0, 0.0], [0.7, 0.42], [1.5, 0.23], [1.8, 0.21], [1.8, 0.27], [2.1, 0.59], [2.6], [3.1, 0.38], [3.5, 0.6], [3.7, 0.2], [3.7, -0.08]], "other_bands'_tops_eV": ["1.03", "2.41", "1.41 (unfinished)", "1.68 (unfinished)", "1.71 (unfinished)", "1.71 (unfinished)"], "moved_with_spin": false, "rise_in_the_cell's_pressure_from_start_to_top_GPa": 0.29}}], "run_times": ["a search for paths on the learned potential PET-MAD-S 1.6 (121 atoms): 2,970 s on 16 vCPUs (AMD EPYC).", "r²SCAN relaxations and elastic bands in our DFT code, for a guest in a void, 17 runs (121 atoms): 41 to 86 s each on one H100.", "searches for saddles and their ends with a learned potential, and not DFT, 7 runs (121 atoms): 114 to 234 s each on one shared H100.", "a search for paths on the learned potential PET-MAD-S 1.6, 4 runs (121 atoms): 2,026 to 2,625 s each on 4 vCPUs (AMD EPYC, Intel Xeon).", "searches for lower electronic states, and single points in r²SCAN, PBEsol and RPBE, in our DFT code, 6 runs (121 atoms): 66 to 71 s each on one H100.", "r²SCAN relaxation of an element's crystal in our DFT code (12 atoms): 8 s on 8 vCPUs (AMD EPYC).", "PBEsol relaxation of an element's crystal in our DFT code (12 atoms): 7 s on 8 vCPUs (AMD EPYC).", "RPBE relaxation of an element's crystal in our DFT code (12 atoms): 7 s on 8 vCPUs (AMD EPYC).", "searches for lower electronic states, and single points in r²SCAN, PBEsol and RPBE, in our DFT code, 3 runs (120 atoms): 27 to 29 s each on one H200."]}